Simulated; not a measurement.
{"formula": "SrB12H12", "space_group": "P31c", "property": "Seebeck coefficient against doping and temperature", "of": {"carriers": "holes"}, "method": {"name": "Boltzmann equation at a constant relaxation time, on HSE06's bands with spin–orbit coupling, as our own script fitted them to its levels and r²SCAN's", "program": "The DFT code and BoltzTraP2 26.3.1", "known_error": "In our only tests with gaps over 1 eV in r²SCAN, on three oxides and TiCoSb, whose gaps reach 2.2 eV, it fell short of all 14 measured coefficients, typically by a third."}, "notes": ["BoltzTraP2 interpolated the bands from 56 k-points that symmetry leaves distinct, and misses further points near the edges by about 4 meV.", "Each mass is that of one parabolic band with as many holes and the same conductivity or Seebeck coefficient.", "The values without an axis are for grains of all orientations side by side.", "While one sign of carrier conducts, the coefficient depends on how the relaxation time changes with energy, and not on its length. The second set of values has scattering in proportion to the density of states, which in doped crystals missed measurements by more, nearly always falling short, and sometimes had the wrong sign.", "Doping only moves the Fermi level in the static crystal's bands, which is crude at 10²¹ per cm³. Phonon drag and polarons are left out, and whether the crystal can be so doped or so heated isn't calculated.", "The remaining notes are on the crystal's structure and ground state.", "The gap in r²SCAN is typically 20 to 30% too narrow, by our tests."], "caution": "Some of these results are doubtful; see the notes after them.", "structure": {"cell": {"a": 7.039, "c": 11.436}, "sites": [["Sr", "2b", "1/3", "2/3", -0.0002], ["B", "6c", 0.0724, 0.4723, 0.3441], ["B", "6c", 0.137, 0.7327, 0.4003], ["B", "6c", 0.1721, 0.5451, 0.4888], ["B", "6c", 0.2128, 0.7084, 0.2552], ["H", "6c", 0.0005, 0.7801, 0.9217], ["H", "6c", 0.0614, 0.4585, 0.573], ["H", "6c", 0.1119, 0.4466, 0.8207], ["H", "6c", 0.1266, 0.7392, 0.1727]], "relaxed_in": "r²SCAN", "starting_structure": "a calculated one from the Materials Project"}, "values": {"net_doping_per_cm3": [1e+18, 1e+19, 1e+20, 1e+21], "seebeck_coefficient_microvolt_per_K": {"300 K": [798, 600, 401, 203], "600 K": [838, 640, 441, 241], "900 K": [865, 667, 468, 269]}, "seebeck_coefficient_with_scattering_by_density_of_states_microvolt_per_K": {"300 K": [767, 569, 371, 182], "600 K": [831, 632, 434, 236], "900 K": [862, 664, 466, 267]}, "seebeck_coefficient_by_axis_microvolt_per_K": {"a": {"300 K": [794, 595, 397, 198], "600 K": [833, 634, 436, 236], "900 K": [862, 664, 466, 266]}, "c": {"300 K": [810, 612, 414, 220], "600 K": [852, 654, 455, 255], "900 K": [872, 673, 475, 275]}}, "conductivity_over_relaxation_time_1e18_per_ohm_m_s": {"300 K": [0.0043, 0.043, 0.43, 4.0], "600 K": [0.0027, 0.027, 0.27, 2.5], "900 K": [0.0019, 0.019, 0.19, 1.8]}, "conductivity_over_relaxation_time_by_axis_1e18_per_ohm_m_s": {"a": {"300 K": [0.0048, 0.048, 0.48, 4.4], "600 K": [0.0029, 0.029, 0.28, 2.7], "900 K": [0.002, 0.02, 0.2, 1.9]}, "c": {"300 K": [0.0033, 0.033, 0.33, 3.1], "600 K": [0.0023, 0.023, 0.23, 2.2], "900 K": [0.0017, 0.017, 0.17, 1.6]}}, "fermi_level_below_the_valence_band_top_eV": {"300 K": [-0.19, -0.13, -0.07, -0.01], "600 K": [-0.43, -0.31, -0.19, -0.07], "900 K": [-0.68, -0.5, -0.32, -0.14]}, "conductivity_mass_in_electron_masses": {"300 K": [6.5, 6.6, 6.6, 7.1], "600 K": [11, 11, 11, 11], "900 K": [15, 15, 15, 16]}, "seebeck_mass_in_electron_masses": {"300 K": [11, 11, 11, 9.9], "600 K": [7.2, 7.2, 7.2, 6.8], "900 K": [5.9, 5.9, 5.9, 5.7]}, "highest_power_factor_over_relaxation_time_1e10_W_per_m_K2_s": {"300 K": 16, "600 K": 15, "900 K": 13}, "doping_at_that_power_factor_per_cm3": {"300 K": 1e+21, "600 K": 1e+21, "900 K": 1e+21}, "seebeck_coefficient_at_that_power_factor_microvolt_per_K": {"300 K": 203, "600 K": 241, "900 K": 269}, "gap_of_these_bands_eV": 7.12}, "ground_state": {"method": "r²SCAN", "program": "dft", "energy_above_hull_meV_per_atom": 0, "magnetic_order": "none"}, "notes_on_the_results": {"notes": ["The holes are so heavy that they may hop rather than move in bands, which the calculation assumes.", "The bands are r²SCAN's, corrected by a fit to HSE06's own levels at 34 k-points. Near the edges the fit misses a point that is left out of it by about 4 meV, on average.", "The bands have a gap of 7.12 eV, against a gap of 6.39 eV in r²SCAN with spin–orbit coupling.", "Within 0.3 eV of their top, the valence bands have maxima at a point near k = (0.28, −0.08, 0.14) (one valley), at a point near k = (0.3, −0.15, 0.11) (one valley, 0.02 eV lower), at a point near k = (0.67, −0.33, 0.33) (2 valleys, shared by 3 bands of one spin, 0.05 eV lower), at a point near k = (0.13, 0.12, 0.19) (one valley, 0.05 eV lower) and further off at other points. Here k is in the reciprocal axes of the conventional cell. Near the valence band's top the fit misses one of HSE06's own levels by 69 meV, so a valley there may be only the fit's, and the holes' masses and coefficients may be well off. Valleys with a barrier of under 15 meV between them count as one. Where the coupling parts the spins, a valley that is named for a point may lie beside it.", "The highest power factor is sought among the dopings of 10¹⁷ to 10²¹ per cm³ that give the coefficient the carriers' own sign, and leave the Fermi level within 0.5 eV of the gap. At 300, 600 and 900 K it is still rising at one of those limits."]}, "run_times": {"this_property": ["r²SCAN+SOC single point with band energies, 4 runs (50 atoms, 32 k-points): from 20 s (bands at 4 k-points) to 94 s (bands at 68 k-points) on 16 vCPUs (AMD EPYC), summing to 2.8 min.", "Gaussian-process model of a hybrid's correction to the bands, 3 runs: 1 to 2 s each on 4 vCPUs (Intel Xeon), summing to 5 s.", "HSE06+SOC single point with band energies, 2 runs (50 atoms, 12 k-points, light settings): 5.0 min (bands at 12 k-points) and 6.2 min (bands at 18 k-points) on 32 vCPUs (AMD EPYC).", "BoltzTraP2, band interpolation and Boltzmann transport (50 atoms, 60 bands, 56 irreducible k-points): 7 s on 4 vCPUs (AMD EPYC).", "BoltzTraP2, band interpolation and search for valleys (50 atoms, 60 bands, 56 irreducible k-points): 4 s on 4 vCPUs (Intel Xeon).", "Together these used 6.8 vCPU-hours."]}}